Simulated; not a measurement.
{"formula": "TiGa6", "space_group": "P6_3/mmc", "property": "Bader charges", "method": {"name": "r²SCAN, with Bader's analysis of the density", "program": "our DFT code", "known_error": "In our tests on over 100 crystals, our DFT code's and VASP's mean charges of an element differed by 0.01 e in the median, and by about 0.3 e at most, in perchlorates, where our DFT code's match a calculation with all the electrons."}, "notes": ["Sites are numbered by element in the order of the structure's list, and are given only where an element's atoms differ by 0.05 e or more.", "A Bader charge is not an oxidation state: in a salt it's usually smaller, and in an alloy it also counts how the atoms share the space.", "Our own script averages the atoms' charges, and gives any maximum of the density on a bond between two like atoms of a non-metal or metalloid to those atoms.", "Electrons between the atoms, as in an electride, count as an atom's unless the density has a maximum there."], "values": {"mean_charges_e": {"Ti": 1.22, "Ga": -0.2}, "charges_of_unlike_sites_e": {"Ga1": -0.25, "Ga2": -0.16}, "mean_basin_volumes_Å3": {"Ti": 10.7, "Ga": 18.0}}, "structure": {"cell": {"a": 5.547, "c": 8.906}, "sites": [["Ti", "2c", "1/3", "2/3", 0.25], ["Ga", "6g", 0.5, 0, 0], ["Ga", "6h", 0.8427, 0.6854, 0.25]], "relaxed_in": "r²SCAN", "starting_structure": "a calculated one, made by putting other elements into a structure from the Materials Project or the Crystallography Open Database and relaxing it with the learned potential PET-OMat"}, "ground_state": {"method": "r²SCAN", "program": "our DFT code", "energy_above_hull_meV_per_atom": 0, "magnetic_order": "none"}, "run_times": {"this_property": ["Our DFT code, r²SCAN single point with Bader charges (14 atoms, 486 k-points): 36 s on 4 vCPUs (AMD EPYC)."]}}